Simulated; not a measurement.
{"series": "Capture at the (0/-1) level of defects on a site of As in zinc-blende GaAs", "what_changes": "the atom that is put in", "about": "These values are gathered from the members' own records, and the series may have further members that aren't given here. A pair of members is compared in the methods that have both. The methods disagree on it if two put it in opposite orders, each by more than any stated margin, and it's otherwise too close to tell if one is within that margin. Signs are counted likewise. A percentage is null where the mean size is within the margin. Agreement between methods doesn't show that they're right.", "quantities": [{"quantity": "the level above the valence band, in eV", "methods_and_checks": ["DFT, in supercells of 120 to 224 sites, with the screened hybrid HSE06, r²SCAN with 1/ε∞ of exact exchange (DD-r²SCAN), the middle-range hybrid HISS and plain r²SCAN. Each has its own band edges and its own curves, along the line between the two charges' minima. A small v is a vacancy. HSE06's levels passed their lab check, missing 55 measured ones, mostly in Si, Ge and GaN, by 0.13 eV on average (10% of the gap), while HISS's and r²SCAN's failed it. HSE06's differences within a host missed by 0.14 eV, nearly their own mean size, its only three in oxides were about 0.4 eV too shallow, and no gate oxide or silicon nitride was checked."], "members": [{"member": "v_As", "note": "0 is never the stable charge. Its own record has further notes.", "HSE06": 0.65, "DD-r²SCAN": 0.72, "r²SCAN": 0.48}, {"member": "O_As", "note": "0 is never the stable charge. Its own record has further notes.", "HSE06": 0.9, "DD-r²SCAN": 0.91, "HISS": 1.15}, {"member": "Ga_As", "note": "Its own record has further notes.", "HSE06": 0.46, "DD-r²SCAN": 0.39, "HISS": 0.62}, {"member": "Sn_As", "HSE06": 0.23, "DD-r²SCAN": 0.26, "r²SCAN": 0.14}]}, {"quantity": "the mean of the two charges' relaxation energies, in eV", "methods_and_checks": ["DFT, in supercells of 120 to 224 sites, with the screened hybrid HSE06, r²SCAN with 1/ε∞ of exact exchange (DD-r²SCAN), the middle-range hybrid HISS and plain r²SCAN. Each has its own band edges and its own curves, along the line between the two charges' minima. A small v is a vacancy. These missed their lab check: 20 in HSE06, mostly in GaN, were too large by 0.17 eV on average (53% of their mean), as an offset and not a factor, though changes within a host were good to 28%."], "members": [{"member": "v_As", "note": "0 is never the stable charge. Its own record has further notes. DD-r²SCAN's and r²SCAN's rest on an extended curve."}, {"member": "O_As", "note": "0 is never the stable charge. Its own record has further notes. HSE06's, DD-r²SCAN's, HISS's and r²SCAN's rest on an extended curve."}, {"member": "Ga_As", "note": "Its own record has further notes."}, {"member": "Sn_As", "note": "HSE06's, DD-r²SCAN's and HISS's rest on an extended curve."}]}, {"quantity": "the classical barrier to capturing an electron, in eV, where the level is in the gap and the curves give one under 2.5", "methods_and_checks": ["DFT, in supercells of 120 to 224 sites, with the screened hybrid HSE06, r²SCAN with 1/ε∞ of exact exchange (DD-r²SCAN), the middle-range hybrid HISS and plain r²SCAN. Each has its own band edges and its own curves, along the line between the two charges' minima. A small v is a vacancy. These missed their lab check: half of 16 in HSE06 were 0.12 to 2.3 eV where the measured activation energy is under 0.09, so a high one doesn't show that the real capture is slow."], "members": [{"member": "v_As", "note": "0 is never the stable charge. Its own record has further notes.", "HSE06": 0.0, "DD-r²SCAN": 0.01, "HISS": 0.0, "r²SCAN": 0.03}, {"member": "O_As", "note": "0 is never the stable charge. Its own record has further notes.", "HSE06": 0.03, "DD-r²SCAN": 0.05, "HISS": 0.0}, {"member": "Ga_As", "note": "Its own record has further notes. HSE06's and HISS's rest on an extended curve.", "HISS": 0.08}, {"member": "Sn_As", "note": "r²SCAN's rests on an extended curve."}]}, {"quantity": "the classical barrier to capturing a hole, in eV, where the level is in the gap and the curves give one under 2.5", "methods_and_checks": ["DFT, in supercells of 120 to 224 sites, with the screened hybrid HSE06, r²SCAN with 1/ε∞ of exact exchange (DD-r²SCAN), the middle-range hybrid HISS and plain r²SCAN. Each has its own band edges and its own curves, along the line between the two charges' minima. A small v is a vacancy. These missed their lab check: half of 16 in HSE06 were 0.12 to 2.3 eV where the measured activation energy is under 0.09, so a high one doesn't show that the real capture is slow."], "members": [{"member": "v_As", "note": "0 is never the stable charge. Its own record has further notes. HSE06's, DD-r²SCAN's and r²SCAN's rest on an extended curve.", "r²SCAN": 0.03}, {"member": "O_As", "note": "0 is never the stable charge. Its own record has further notes. HSE06's, DD-r²SCAN's, HISS's and r²SCAN's rest on an extended curve.", "HSE06": 0.0, "DD-r²SCAN": 0.0, "HISS": 0.0, "r²SCAN": 0.02}, {"member": "Ga_As", "note": "Its own record has further notes. HSE06's is 0.1 to 0.3, by where the extension begins."}, {"member": "Sn_As", "note": "HSE06's, DD-r²SCAN's, HISS's and r²SCAN's rest on an extended curve.", "HSE06": 0.05, "HISS": 0.05, "r²SCAN": 0.05}]}]}